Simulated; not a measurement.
{"formula": "MnSc2UO8", "space_group": "Cmmm", "property": "refractive index and optical absorption", "method": {"name": "r²SCAN+U by independent particles, moved to HSE06's gap, without excitons, local fields, phonons or spin–orbit coupling", "program": "dft", "known_error": "We have no test on magnets, and in our tests on 54 other crystals with direct gaps over 1.2 eV, it missed the refractive index measured below the gap by 3% on average."}, "notes": ["Spin–orbit coupling, which is left out, narrows the band gap by an estimated 0.11 eV, and may move the onsets by as much.", "The onsets share the error of HSE06's gap. In our tests on 44 magnetic insulators of 3d metals, HSE06 missed the measured gap, mostly an edge of absorption, by 0.7 eV on average, and was usually too wide.", "The remaining notes are on the crystal's structure and ground state.", "In our tests on oxides, the gap in r²SCAN with a U missed measured ones by 0.5 eV on average, and was about as often too wide as too narrow.", "With spin–orbit coupling a gap in r²SCAN+U is usually too narrow, so it needn't be nearer the real one than the gap without.", "r²SCAN+U can choose the wrong magnetic order, or give one to a crystal that really has none."], "structure": {"cell": {"a": 6.606, "b": 6.807, "c": 6.357}, "sites": [["Mn", "2a", 0, 0, 0], ["Sc", "4l", 0, 0.5, 0.2308], ["U", "2d", 0, 0, 0.5], ["O", "4g", 0.2874, 0, 0], ["O", "4h", 0.3053, 0, 0.5], ["O", "8n", 0, 0.1851, 0.2325]], "relaxed_in": "r²SCAN+U (U = 1.7 eV on Mn and 1 eV on uranium)", "starting_structure": "a calculated one from the Alexandria database"}, "values": {"refractive_index_at_long_wavelengths": 2.27, "electronic_permittivity": 5.17, "refractive_index_at_589_nm": 2.38, "refractive_index_at_589_nm_by_polarisation": {"along a": 2.42, "along b": 2.19, "along c": 2.51}, "birefringence_at_long_wavelengths": 0.283, "birefringence_at_589_nm": 0.325, "abbe_number": 16, "onset_of_direct_absorption_at_1_per_μm_eV": 3.26, "onset_above_band_gap_eV": 0.47, "onset_of_direct_absorption_at_10_per_μm_eV": 3.78, "direct_absorption_at_589_nm_per_μm": 0, "efficiency_of_an_ideal_solar_cell_0.5_μm_thick_by_direct_absorption_percent": 2.1}, "ground_state": {"method": "r²SCAN+U", "program": "dft", "energy_above_hull_meV_per_atom": 64, "magnetic_order": "antiferromagnetic"}, "notes_on_the_results": {"notes": ["Every transition is moved up by 1.15 eV, which makes the least direct gap 2.97 eV, as in HSE06. The band gap in HSE06 is 2.79 eV, and without phonons nothing is absorbed between the two.", "The transition across r²SCAN+U's least direct gap is forbidden or nearly so: its Kane energy 2|p|²/m is under 0.01 eV. The first transition at that point whose mean Kane energy is 1 eV or more lies 1.60 eV higher.", "Some polarisation reaches 1 per μm at 3.20 eV, and at 3.39 eV all of them do, a spread of 0.19 eV. By axis, it is first reached at 3.39 eV along a, 3.20 eV along b and 3.31 eV along c.", "Up to 10 eV, the mean ε₂, smoothed by 0.1 eV, has peaks of 7.3 at 5.0 eV, 6.2 at 7.1 eV and 3.8 at 9.6 eV.", "Sunlight (AM1.5G) offers 3.2 mA/cm² above the band gap of 2.79 eV, of which a film 500 nm thick on a mirror, with no reflection at its front, absorbs 0.9 by direct transitions. With only the radiative loss of a perfect absorber with that gap, a film's efficiency would be 2.1%.", "In a magnet one shift for all transitions is crude, and those within an ion's own shell, which colour many such crystals, are missing. If p, d or f levels of uranium form a band edge, spin–orbit coupling mixes them, which can brighten a weak or forbidden transition, though not one that parity forbids, and can shrink the spread between polarisations. r²SCAN+U misplaces the f levels of uranium, so the transitions from or to them are unreliable."]}, "run_times": {"this_property": ["HSE06 single point with band energies (24 atoms, 30 k-points, bands at 7 k-points, spin-polarised): 6.8 min on 16 vCPUs (Intel Xeon).", "r²SCAN+U single point with independent-particle optics, 2 runs (24 atoms, 128 k-points, spin-polarised): 19 s (1 k-point for the optics, 87 empty bands) and 38 min (119 empty bands, k·p interpolation between the k-points) on 16 vCPUs.", "Together these used 12 vCPU-hours."]}}